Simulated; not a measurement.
{"film": "Mo", "face": "Mo(110)", "precursor": "MoOF4", "co_reactants": ["(CH3)3CNH2"], "about": "A calculated cycle of thermal atomic layer deposition (ALD), in growth on one face of the film itself, so it says nothing of nucleation on another material. Its values are calculated, and use a measurement only where they say so. The precursor and the process may never have been tried, and volatility wasn't calculated. * marks an adsorbed species, (g) a gas and (s) a solid. Formulas show which atoms are joined, and no multiple bonds.", "caveat": "In rev-vdW-DF2's tests of this slab with Cl, CO and an adatom, a finer k-mesh than the energies' moved an energy of adsorption by up to 0.03 eV (1.5%), a wider cell (where the site was the same) by 0.02 eV (0.8%), and more held layers by 0.02 eV (0.9%), where the percentages are of those energies' mean size.", "series": ["Thermal ALD on Mo(110) with (CH3)3CNH2, in which the metal's precursor changes", "Thermal ALD on Mo(110) from MoOF4, in which the co-reactant changes", "Thermal ALD from MoOF4 and (CH3)3CNH2, in which the film or its face changes"], "conditions": "MoOF4 at 10 Pa for 2 s, then (CH3)3CNH2 at 100 Pa for 10 s, each followed by 5 s in vacuum.", "method": {"slab": "The slab was cut from the crystal at rev-vdW-DF2's lattice (a = 3.149 Å), and is 6.7 Å thick, with its lowest 50% of atoms held.", "dft": "Plane-wave PAW DFT in our DFT code. Each adsorbed fragment and each step was calculated alone on a slab about 11 to 14 Å wide. Learned potentials proposed poses and paths, and rev-vdW-DF2 gave the structures and the adsorbates' harmonic vibrations. r²SCAN+rVV10, optB88-vdW and RPBE are single points on those. optB88-vdW is close kin to rev-vdW-DF2, so their agreement shows little. RPBE has no dispersion, and can leave a molecule unbound on those structures, which acts as a false barrier to its landing, so its kinetics means little for bulky precursors.", "network": "The steps were listed by rule: the loss of each ligand, the scissions of small fragments, chosen transfers of H and of ligands, and the ways to volatile products. A step outside that list may be faster. A metal complex or silane that any of our cycles doses is taken only in the pose in which it lands, even where a step makes it on the face. Some have a form that is lower by 0.2 to about 2 eV, so such a step can be far too slow. A larger ligand breaks down only by the one or two routes that a rough search with the learned potential PET-MAD found easiest, and takes H in one order. That choice matters: for one Ru precursor, adding other cycles' carbon fragments cut the growth 7 to 600 times, and the precursor's own deposition thousands of times.", "rates": "Harmonic transition-state theory, on the adsorbates' own modes less a saddle's lowest, with those under 50 cm⁻¹ raised to that, and ideal gases with their full entropy. There's no tunnelling, and equivalent paths count once. Diffusion and a molecule's landing in its adsorbed state are assumed to have no barrier. An atom joins or leaves a solid, with no barrier, as a bare adatom. On a flat face a lone one usually lies well above the solid, so the last ligand may leave more easily at a real step or island. A metal atom can also do so with one of the face's O, as at a kink, and in a further run with one halogen. Either can give etching, which may or may not be real. Where DFT's layers of a compound film's own elements, or of Al or Zn, gather into islands, atoms also pass straight between those and the solids, which can speed etching as well as growth, though a step's values are a lone adatom's. Other atoms first have to leave theirs.", "simulation": "Our own mean-field rate equations, with 15 sites a nm² and nothing fitted to measurements, ran from the clean face for up to 100 cycles. Residues can go on building up for thousands, so even a growth that isn't marked as still changing may later fall, or stop. By-products never return, one with a metal, Si or B but no C or H leaves no faster than its vapour pressure in that functional allows (where it isn't also a reactant, and the calculated solids and 100 Pa of O2 can make it up; RPBE's is often many powers of ten above the others', and can give false etching), and the face keeps its structure. In a cycle, residues stay on top and block the face, and a solid that their chemical potentials favour is only noted. The precursor was also run by itself, on the steps that all its cycles on this face share, and once more with its metal's carbides, nitrides, oxides and phosphides free to grow and one atomic layer of the film within reach. Any carbon of its own can also become graphite, with no barrier, in a third such run, and in no other. In those three its own O, and its N except on a nitride, are crowded as its other fragments are. No other solid has a surface of its own, so the model can miss the growth of an oxide that ends a real window. The cycles ended sooner only where they repeated exactly, or were very slow to integrate. Any others are marked as still changing if their deposit varied by over 5% plus 0.005 atoms a nm² in the last 30, unless they swing. A swing's mean can depend on the time steps. Bare foreign adatoms that are under 1e-20 a site name no solid, unless the face also holds islands of them, or bare carbon chains.", "crowding": "A fragment's binding weakens as in DFT's layers of it, or of one with the same two or more atoms other than H, and steeply beyond the densest, which a small cell can make too sharp for a large ligand. Any other, and NH3, is raised by the layer's spreading pressure times its van der Waals footprint, and if it's volatile by at most its binding. Any attraction in DFT's layers is left out, unless single atoms gather into islands. A gas with a calculated vapour pressure counts as volatile above 1e-4 Pa, a sharp switch that can itself start or stop the growth. Only this cycle's own layers lend their curves, so another cycle on this face may crowd the same fragment differently. A molecule that may lie on top of the layer takes almost no room, so one that evaporates slowly can pile up past a layer. A metal complex's saddle is raised as its reactants are, and any other by the mean of its two sides. There are no hydrogen bonds between unlike species, so NH3 and H2O are hindered too much. In 5678 of our rev-vdW-DF2 calculations of a fragment or a saddle in a layer of another, made after this rule was chosen, the mean rise was 0.52 eV, and 0.80 eV by this rule, whose mean error was 0.50 eV (77% of the rises' mean size). 40% of those layers were of O, CO, Cl or F, and 75% on pure metals. A full layer can jam, since a step's products need their whole size in it, which can give a false lack of growth. Growth can be very sensitive to those sizes: making one residue 7% smaller cut one cycle's a hundredfold, and giving fragments that differ only in H their own sizes, in place of one, moved some onsets by over 200 K, in several functionals alike. The model also assumes that H crowds only H, that bare metal atoms crowd only each other, that a co-reactant's own O, N, halogen, Si, B, Al or Zn species crowd only each other (but for O beside a halide or oxide precursor), and that all the rest crowd each other. In DFT's layers those groups do crowd each other. The assumption stands in for a real layer's defects and for reactions on top of it, so the groups' amounts can add up to more than a real face holds. One further run has a single group. Where a layer was calculated in two cells, and its lone fragment binds more strongly in the wider one than in the narrower, that gain is left out, as is any smaller repulsion."}, "checks_against_measurements": ["This model missed our pass mark against published processes (70% of each outcome right, and temperatures within 50 K, better than guessing their median and 75% in order). So did an earlier version, whose cases guided its changes. It ran at its own doses, on flat faces, and is fitted to no case, but wasn't built blind to any. Growth counted, self-limited or not, at any temperature that the paper tried, unless one foreign solid stayed favoured. The figures are rev-vdW-DF2's. Its new cases are too few for a pass. Of 6 processes that grew the metal, it grew it in 3, but all of those are just old cases with one more dose. In 6 that grew an oxide or a nitride, it grew no metal, but nothing else either. For 7 precursors, its temperatures of decomposition were a mean 219 K from the published ones (42% of the absolute temperature; +162 K with its sign), or 120 K (23%; +40 K) if their carbon can become graphite, against 85 K for guessing their median. Many of the published ones are only upper bounds, and one is disputed. On the old cases, which are no test of the changes, it grew the metal in 19 of the 24 that did (RPBE in 4, and rev-vdW-DF2 in 2 if every adsorbate crowds every other), and wrongly in 3 of the 11 that didn't. It was off by 78 K (16%; +58 K) in 18 lowest reported temperatures of growth, against 47 K for guessing, and by 267 K (50%; +255 K) in 8 of decomposition, or 126 K (24%; +37 K) with graphite, against 86 K. Temperatures outside 50 to 650 °C count as those ends, and without graphite 9 of the 15 precursors didn't decompose below 650 °C. Most of the processes that grew the metal burn the ligands of Ru, Rh or Ir, and none confirms the model's growth from a chloride, or of a silicide or an aluminide.", "Against the tabulated enthalpies of 26 whole reactions of 12 precursors (halides, carbonyls and RuO₄), for each molecule of precursor, the mean absolute error was 1.57 eV (47% of the mean size) in rev-vdW-DF2, 1.59 (47%) in r²SCAN+rVV10, 1.94 (57%) in optB88-vdW and 1.76 (52%) in RPBE. Every one was too far uphill in every method, so the methods' spread doesn't show this error. VASP repeated three of them in all but RPBE, and was a further 0.05 to 0.36 eV uphill (2% to 13% of the error). In rev-vdW-DF2, 93 differences between them of over 0.3 eV (5.1 on average) were 15% off, and 95% had the right sign. So rev-vdW-DF2 missed our pass mark (0.5 eV and 15%). For 3 that burn two precursors' ligands, the mean absolute error was 5.53 eV (8.9% of the mean size) in rev-vdW-DF2, 4.46 (7.1%) in r²SCAN+rVV10, 5.67 (9.1%) in optB88-vdW and 4.88 (7.8%) in RPBE. So rev-vdW-DF2 missed our pass mark (the same).", "Against 15 barriers of small molecules on Ru, Rh, Ir and NiAl, derived from measurements (three are those of functionals that match molecular beams, one of them RPBE), the mean absolute error was 0.41 eV (46% of the mean size) in rev-vdW-DF2, 0.50 (55%) in r²SCAN+rVV10, 0.35 (39%) in optB88-vdW and 0.16 (18%) in RPBE. On average rev-vdW-DF2 put the 7 from the gas 0.56 eV (77%) too low, the 5 splittings on the surface 0.29 eV (31%) too low and the 3 recombinations 0.28 eV (22%) too high. In rev-vdW-DF2, 29 differences between them of over 0.2 eV (0.87 on average) were 58% off, and 86% had the right sign. So rev-vdW-DF2 missed our pass mark (0.2 eV and 25%, with differences under 50% off and 85% right in sign). RPBE met it. Trends between faces are barely tested. No measured case had a halogen, a precursor or a large ligand, or was on Mo or a silicide.", "Against 9 binding energies of H, O and small molecules on Ru, Rh and Ir, derived from measurements, the mean absolute error was 0.33 eV (29% of the mean size) in rev-vdW-DF2, 0.49 (43%) in r²SCAN+rVV10, 0.33 (29%) in optB88-vdW and 0.29 (25%) in RPBE. In rev-vdW-DF2, all of them were too strong. RPBE's error is mostly that of NH₃ and two alkanes, which it binds too weakly or not at all. In rev-vdW-DF2, 7 differences between them of over 0.2 eV (0.61 on average) were 25% off, and 100% had the right sign. So rev-vdW-DF2 missed our pass mark (0.2 eV and 25%, with differences under 50% off and 85% right in sign). Trends between faces are barely tested. No measured case had a halogen, a precursor or a large ligand, or was on Mo or a compound."], "this_network": {"fragments": 119, "steps": {"with a saddle": 217, "with no saddle on their lowest proposed path": 4, "with an estimated top": 4, "dropped, since a fragment of theirs falls apart by itself": 1}, "layers": 17}, "how_steps_are_given": "Each functional's list is the reaction energy and the barrier (electronic, in eV), and log10 of the rate constant per second at 200, 300 and 400 °C. All are for the bare face, and count from reactants that lie apart, so crowding changes them. A rate is the constant times each reactant's coverage, and a landing's is for one site at its dose's pressure. The bonds and the prefactor are rev-vdW-DF2's, and the prefactor goes with the electronic barrier at 300 °C. The lists of fastest steps rank only scissions, chosen transfers and desorption, and not additions or most other reverse steps, which may be faster.", "cycle": {"simulation": "rev-vdW-DF2's at 400 °C", "outcome": "no growth of Mo, with solid MoO2 favoured", "route": "A closed route for one unit of film, which doesn't run at any useful rate. It's pieced together from the commonest steps in any of that simulation's cycles, with a preference for taking up a co-reactant and for ordinary by-products.", "net": {"reaction": "MoOF4(g) + 2/9 (CH3)3CNH2(g) → Mo(s) + 7/9 CF2O(g) + 1/9 CO2(g) + 1/9 N2(g) + 22/9 HF(g)", "electronic energy, and free energy at 200, 300 and 400 °C with each gas at 1 bar, in eV": {"rev-vdW-DF2": [3.23, 1.69, 1.39, 1.09], "r²SCAN+rVV10": [3.41, 1.87, 1.57, 1.27], "optB88-vdW": [3.54, 2.0, 1.7, 1.4], "RPBE": [3.26, 1.72, 1.42, 1.12]}, "agreement": "The functionals agree on the sign at 300 °C, where they differ by up to 0.31 eV, or 20% of its mean size.", "by_other_methods": {"about": "Enthalpy at 298 K, partly from measurement. The gases and the solid's free atoms are in each method, in Gaussians, with rev-vdW-DF2's vibrations. The atoms condense by their elements' measured enthalpies of sublimation (CRC Handbook, 2000), and a compound forms from its elements in rev-vdW-DF2. It has no spin–orbit coupling, whose lowering of a heavy atom would put deposition further downhill. No rate or simulation uses it. Against the tabulated enthalpies of 12 reductions of gaseous halides and oxides by H₂, the mean absolute error was 0.46 eV (20% of the mean size) in ωB97M-V, 0.55 (23%) in ωB97M(2) and 0.35 (15%) in CCSD(T). So ωB97M-V missed our pass mark (0.5 eV and 15%). On the 26 reactions by which the slabs' methods were checked, the mean absolute error was 0.72 eV (21% of the mean size) in ωB97M-V, 0.85 (25%) in ωB97M(2) and 0.32 (9.4%) in CCSD(T). On the 3 that burn ligands, the mean absolute error was 1.68 eV (2.7% of the mean size) in ωB97M-V, 1.68 (2.7%) in ωB97M(2) and 0.32 (2.1%) in CCSD(T) (on the 1 that gave a value). No scored case had Rh or Ir.", "enthalpy_at_25_°C_eV": {"CCSD(T)": 1.39, "ωB97M-V": 1.36, "ωB97M(2)": 2.0}}}, "doses": [{"dose": "MoOF4", "sum": "MoOF4(g) → Mo(s) + 4 F* + O*", "steps": [{"step": "MoOF4(g) → MoOF4*", "rev-vdW-DF2": [-3.61, 0.0, 3.8, 3.7, 3.7], "r²SCAN+rVV10": [-4.19, 0.0, 3.8, 3.7, 3.7], "optB88-vdW": [-3.7, 0.0, 3.8, 3.7, 3.7], "RPBE": [-2.01, 0.0, 3.8, 3.7, 3.7]}, {"step": "MoOF4* → MoOF3* + F*, with no saddle by assumption", "note": "Many starts of MoOF4* fell apart as they relaxed on the learned potential PET-MAD, so the simulation lets it split and rejoin with no saddle, beside any path that has one. DFT didn't test that.", "reaction_energy_eV": {"rev-vdW-DF2": -0.59, "r²SCAN+rVV10": -0.57, "optB88-vdW": -0.61, "RPBE": -0.79}}, {"step": "MoOF3* → MoOF2* + F*", "rev-vdW-DF2": [-0.16, 0.44, 8.0, 8.8, 9.4], "r²SCAN+rVV10": [-0.23, 0.38, 8.7, 9.4, 9.9], "optB88-vdW": [-0.16, 0.41, 8.3, 9.1, 9.6], "RPBE": [0.0, 0.64, 5.9, 7.0, 7.9], "bonds_at_the_saddle": "Mo–F 2.38 Å", "log10_prefactor": 12.7}, {"step": "MoOF2* → MoOF* + F*", "rev-vdW-DF2": [-0.32, 0.49, 7.6, 8.5, 9.1], "r²SCAN+rVV10": [-0.36, 0.48, 7.7, 8.6, 9.2], "optB88-vdW": [-0.32, 0.47, 7.8, 8.6, 9.2], "RPBE": [-0.27, 0.53, 7.1, 8.1, 8.8], "bonds_at_the_saddle": "Mo–F 2.51 Å", "log10_prefactor": 12.8}, {"step": "MoOF* → MoF* + O*", "rev-vdW-DF2": [-0.1, 0.67, 5.5, 6.8, 7.6], "r²SCAN+rVV10": [-0.15, 0.67, 5.6, 6.8, 7.7], "optB88-vdW": [-0.11, 0.65, 5.8, 7.0, 7.9], "RPBE": [-0.21, 0.56, 6.7, 7.7, 8.5], "bonds_at_the_saddle": "Mo–O 3.62 Å", "log10_prefactor": 12.7}, {"step": "MoF* → Mo* + F*", "rev-vdW-DF2": [0.16, 0.58, 6.5, 7.6, 8.3], "r²SCAN+rVV10": [0.12, 0.62, 6.1, 7.2, 8.0], "optB88-vdW": [0.13, 0.55, 6.8, 7.8, 8.5], "RPBE": [0.41, 0.72, 5.0, 6.3, 7.3], "bonds_at_the_saddle": "Mo–F 2.80 Å", "log10_prefactor": 12.7}, {"step": "Mo* → Mo(s)", "reaction_energy_eV": {"rev-vdW-DF2": -1.12, "r²SCAN+rVV10": -1.18, "optB88-vdW": -1.03, "RPBE": -0.99}}]}, {"dose": "(CH3)3CNH2", "sum": "2/9 (CH3)3CNH2(g) + 4 F* + O* → 7/9 CF2O(g) + 1/9 CO2(g) + 1/9 N2(g) + 22/9 HF(g)", "steps": [{"step": "(CH3)3CNH2(g) → (CH3)3CNH2*", "times": "2/9", "rev-vdW-DF2": [-1.34, 0.0, 5.0, 4.9, 4.9], "r²SCAN+rVV10": [-1.49, 0.0, 5.0, 4.9, 4.9], "optB88-vdW": [-1.4, 0.0, 5.0, 4.9, 4.9], "RPBE": [-0.36, 0.0, 4.2, 3.8, 3.5]}, {"step": "(CH3)3CNH2* → (CH3)3CNH* + H*", "times": "2/9", "rev-vdW-DF2": [-0.88, 0.67, 7.3, 8.3, 8.9], "r²SCAN+rVV10": [-0.97, 0.68, 7.2, 8.2, 8.9], "optB88-vdW": [-0.83, 0.75, 6.5, 7.6, 8.4], "RPBE": [-0.57, 0.92, 4.7, 6.1, 7.1], "bonds_at_the_saddle": "N–H 1.34 Å", "log10_prefactor": 14.2}, {"step": "(CH3)3CNH* → (CH3)3CN* + H*", "times": "2/9", "rev-vdW-DF2": [-1.12, 0.32, 11.5, 11.9, 12.1], "r²SCAN+rVV10": [-1.22, 0.32, 11.5, 11.9, 12.1], "optB88-vdW": [-1.13, 0.36, 11.1, 11.5, 11.8], "RPBE": [-1.04, 0.35, 11.2, 11.6, 11.9], "bonds_at_the_saddle": "N–H 1.27 Å", "log10_prefactor": 14.6}, {"step": "(CH3)3CN* → CH3C(CH2)(CH3)N* + H*", "times": "2/9", "rev-vdW-DF2": [-0.26, 0.86, 5.0, 6.4, 7.3], "r²SCAN+rVV10": [-0.32, 0.9, 4.6, 6.0, 7.0], "optB88-vdW": [-0.15, 0.95, 4.1, 5.6, 6.7], "RPBE": [-0.01, 1.01, 3.5, 5.1, 6.2], "bonds_at_the_saddle": "C–H 1.56 Å", "log10_prefactor": 14.0}, {"step": "CH3C(CH2)(CH3)N* → CH3C(CH2)CH3* + N*", "times": "2/9", "rev-vdW-DF2": [-0.36, 0.66, 6.8, 8.0, 8.8], "r²SCAN+rVV10": [-0.44, 0.67, 6.7, 7.9, 8.7], "optB88-vdW": [-0.36, 0.67, 6.8, 7.9, 8.8], "RPBE": [-0.37, 0.68, 6.7, 7.8, 8.7], "bonds_at_the_saddle": "C–N 2.00 Å", "log10_prefactor": 13.8}, {"step": "CH3C(CH2)CH3* → CH3C(CH2)CH2* + H*", "times": "2/9", "rev-vdW-DF2": [-0.9, 0.41, 9.7, 10.3, 10.7], "r²SCAN+rVV10": [-1.02, 0.4, 9.8, 10.3, 10.7], "optB88-vdW": [-0.8, 0.47, 9.0, 9.7, 10.2], "RPBE": [-0.74, 0.47, 9.0, 9.7, 10.2], "bonds_at_the_saddle": "C–H 1.56 Å", "log10_prefactor": 13.9}, {"step": "CH3C(CH2)CH2* → CH3C(CH)CH2* + H*", "times": "2/9", "rev-vdW-DF2": [-0.37, 0.52, 9.1, 9.9, 10.5], "r²SCAN+rVV10": [-0.41, 0.57, 8.6, 9.5, 10.1], "optB88-vdW": [-0.37, 0.54, 9.0, 9.8, 10.4], "RPBE": [-0.36, 0.54, 8.9, 9.7, 10.3], "bonds_at_the_saddle": "C–H 1.74 Å", "log10_prefactor": 14.5}, {"step": "CH3C(CH)CH2* → CH3C(CH)CH* + H*", "times": "2/9", "rev-vdW-DF2": [-0.44, 0.4, 10.3, 10.9, 11.3], "r²SCAN+rVV10": [-0.51, 0.42, 10.2, 10.8, 11.2], "optB88-vdW": [-0.43, 0.43, 10.0, 10.6, 11.1], "RPBE": [-0.41, 0.4, 10.4, 10.9, 11.3], "bonds_at_the_saddle": "C–H 1.54 Å", "log10_prefactor": 14.4}, {"step": "CH3C(CH)CH* → CH3CCH* + CH*", "times": "2/9", "rev-vdW-DF2": [-1.12, 0.27, 10.2, 10.7, 11.1], "r²SCAN+rVV10": [-1.28, 0.24, 10.6, 11.0, 11.3], "optB88-vdW": [-1.09, 0.32, 9.8, 10.3, 10.7], "RPBE": [-1.12, 0.32, 9.7, 10.2, 10.7], "bonds_at_the_saddle": "C–C 1.88 Å", "log10_prefactor": 13.1}, {"step": "CH3CCH* → CH2CCH* + H*", "times": "2/9", "rev-vdW-DF2": [0.11, 0.67, 7.2, 8.2, 8.9], "r²SCAN+rVV10": [0.1, 0.7, 6.8, 7.9, 8.6], "optB88-vdW": [0.16, 0.74, 6.4, 7.5, 8.3], "RPBE": [0.22, 0.77, 6.0, 7.2, 8.1], "bonds_at_the_saddle": "C–H 1.64 Å", "log10_prefactor": 14.1}, {"step": "CH2CCH* → CHCCH* + H*", "times": "2/9", "rev-vdW-DF2": [-0.33, 0.69, 7.1, 8.1, 8.8], "r²SCAN+rVV10": [-0.42, 0.66, 7.4, 8.4, 9.1], "optB88-vdW": [-0.25, 0.81, 5.9, 7.1, 8.0], "RPBE": [-0.17, 0.85, 5.4, 6.7, 7.6], "bonds_at_the_saddle": "C–H 1.44 Å", "log10_prefactor": 14.2}, {"step": "CHCCH* → CHC* + CH*", "times": "2/9", "rev-vdW-DF2": [-0.78, 0.51, 7.9, 8.9, 9.5], "r²SCAN+rVV10": [-0.92, 0.51, 8.0, 8.9, 9.6], "optB88-vdW": [-0.83, 0.51, 8.0, 9.0, 9.6], "RPBE": [-0.83, 0.5, 8.1, 9.0, 9.6], "bonds_at_the_saddle": "C–C 1.96 Å", "log10_prefactor": 13.4}, {"step": "CHC* → CH* + C*", "times": "2/9", "rev-vdW-DF2": [0.0, 1.32, -0.3, 2.1, 3.8], "r²SCAN+rVV10": [-0.08, 1.32, -0.3, 2.1, 3.8], "optB88-vdW": [0.02, 1.31, -0.2, 2.2, 3.9], "RPBE": [0.1, 1.3, 0.0, 2.3, 4.0], "bonds_at_the_saddle": "C–C 2.05 Å", "log10_prefactor": 13.7}, {"step": "CH* → C* + H*", "times": "5/9", "rev-vdW-DF2": [-0.01, 1.11, 2.3, 4.2, 5.5], "r²SCAN+rVV10": [-0.03, 1.18, 1.5, 3.5, 4.9], "optB88-vdW": [0.04, 1.17, 1.6, 3.6, 5.0], "RPBE": [0.16, 1.24, 0.9, 3.0, 4.5], "bonds_at_the_saddle": "C–H 1.53 Å", "log10_prefactor": 13.9}, {"step": "CH* + O* → HCO*", "times": "1/9", "rev-vdW-DF2": [1.84, 2.14, -9.7, -5.7, -2.9], "r²SCAN+rVV10": [2.01, 2.3, -11.4, -7.1, -4.1], "optB88-vdW": [1.86, 2.13, -9.7, -5.7, -2.9], "RPBE": [1.83, 2.15, -9.9, -5.8, -3.0], "bonds_at_the_saddle": "C–O 1.76 Å", "log10_prefactor": 13.1}, {"step": "HCO* → CO* + H*", "times": "1/9", "rev-vdW-DF2": [-0.12, 0.67, 7.5, 8.6, 9.4], "r²SCAN+rVV10": [-0.16, 0.69, 7.3, 8.4, 9.2], "optB88-vdW": [-0.1, 0.7, 7.2, 8.3, 9.2], "RPBE": [-0.27, 0.53, 9.0, 9.8, 10.4], "bonds_at_the_saddle": "C–H 1.42 Å", "log10_prefactor": 14.5}, {"step": "CO* + O* → CO2*", "times": "1/9", "rev-vdW-DF2": [1.47, 1.74, -5.9, -2.7, -0.4], "r²SCAN+rVV10": [1.56, 1.86, -7.2, -3.8, -1.3], "optB88-vdW": [1.51, 1.76, -6.1, -2.8, -0.5], "RPBE": [1.58, 1.77, -6.2, -2.9, -0.6], "bonds_at_the_saddle": "C–O 1.66 Å", "log10_prefactor": 12.6}, {"step": "CO2* → CO2(g)", "times": "1/9", "rev-vdW-DF2": [1.55, 1.55, 0.1, 3.0, 5.0], "r²SCAN+rVV10": [1.77, 1.77, -2.2, 1.0, 3.3], "optB88-vdW": [1.54, 1.54, 0.2, 3.1, 5.1], "RPBE": [0.58, 0.58, 10.5, 11.6, 12.3], "log10_prefactor": 16.7}, {"step": "C* + F* → CF*", "times": "7/9", "rev-vdW-DF2": [1.49, 2.12, -9.5, -5.5, -2.8], "r²SCAN+rVV10": [1.68, 2.38, -12.2, -7.8, -4.7], "optB88-vdW": [1.52, 2.14, -9.6, -5.7, -2.9], "RPBE": [1.19, 1.95, -7.6, -4.0, -1.5], "bonds_at_the_saddle": "C–F 1.71 Å", "log10_prefactor": 13.1}, {"step": "CF* + O* → CFO*", "times": "7/9", "rev-vdW-DF2": [1.55, 1.88, -7.0, -3.5, -1.0], "r²SCAN+rVV10": [1.6, 1.99, -8.2, -4.5, -1.9], "optB88-vdW": [1.59, 1.89, -7.1, -3.6, -1.1], "RPBE": [1.55, 1.91, -7.3, -3.7, -1.2], "bonds_at_the_saddle": "O–C 1.75 Å", "log10_prefactor": 13.0}, {"step": "CFO* + F* → CF2O*", "times": "7/9", "note": "Its lowest proposed path had no saddle. Any further barrier is the height of a pose on that path over the lowest one.", "rev-vdW-DF2": [1.84, 1.84, -6.9, -3.4, -0.9], "r²SCAN+rVV10": [1.97, 1.97, -8.3, -4.5, -1.9], "optB88-vdW": [1.85, 1.85, -7.1, -3.5, -1.0], "RPBE": [1.74, 1.74, -5.9, -2.5, -0.2], "log10_prefactor": 12.8}, {"step": "CF2O* → CF2O(g)", "times": "7/9", "rev-vdW-DF2": [1.42, 1.42, 1.8, 4.4, 6.1], "r²SCAN+rVV10": [1.67, 1.67, -0.9, 2.2, 4.3], "optB88-vdW": [1.48, 1.48, 1.2, 3.8, 5.7], "RPBE": [0.5, 0.5, 11.6, 12.4, 13.0], "log10_prefactor": 16.8}, {"step": "F* + H* → HF*", "times": "22/9", "rev-vdW-DF2": [1.68, 1.78, -4.8, -1.6, 0.7], "r²SCAN+rVV10": [1.88, 1.99, -7.1, -3.4, -0.9], "optB88-vdW": [1.73, 1.84, -5.5, -2.2, 0.2], "RPBE": [1.46, 1.62, -3.2, -0.2, 1.9], "bonds_at_the_saddle": "F–H 1.16 Å", "log10_prefactor": 14.1}, {"step": "HF* → HF(g)", "times": "22/9", "rev-vdW-DF2": [0.32, 0.32, 10.9, 11.4, 11.7], "r²SCAN+rVV10": [0.41, 0.41, 9.9, 10.6, 11.0], "optB88-vdW": [0.32, 0.32, 10.8, 11.3, 11.6], "RPBE": [0.05, 0.05, 13.0, 13.1, 13.1], "log10_prefactor": 14.2}, {"step": "2 N* → N2*", "times": "1/9", "rev-vdW-DF2": [1.97, 2.59, -13.7, -8.9, -5.6], "r²SCAN+rVV10": [2.1, 2.78, -15.8, -10.7, -7.0], "optB88-vdW": [2.07, 2.63, -14.1, -9.3, -5.8], "RPBE": [2.01, 2.6, -13.8, -9.0, -5.6], "bonds_at_the_saddle": "N–N 1.82 Å", "log10_prefactor": 13.8}, {"step": "N2* → N2(g)", "times": "1/9", "rev-vdW-DF2": [1.61, 1.61, -0.6, 2.4, 4.4], "r²SCAN+rVV10": [1.8, 1.8, -2.6, 0.7, 3.0], "optB88-vdW": [1.5, 1.5, 0.6, 3.3, 5.2], "RPBE": [0.78, 0.78, 8.3, 9.7, 10.6], "log10_prefactor": 16.5}]}]}, "competing_reactions": {"fastest_steps_of_each_reactant_and_ligand": {"MoOF4*": [{"step": "MoOF4* → MoOF3* + F*, with no saddle by assumption", "values": "as above"}, {"step": "MoOF4* → MoF4* + O*", "rev-vdW-DF2": [-0.93, 0.13, 11.3, 11.6, 11.8], "r²SCAN+rVV10": [-0.98, 0.12, 11.4, 11.6, 11.8], "optB88-vdW": [-0.93, 0.12, 11.5, 11.7, 11.8], "RPBE": [-0.93, 0.1, 11.7, 11.9, 12.0], "bonds_at_the_saddle": "Mo–O 2.60 Å", "log10_prefactor": 12.7}, {"step": "MoOF4* → MoOF3* + F*", "rev-vdW-DF2": [-0.59, 0.18, 10.6, 10.9, 11.2], "r²SCAN+rVV10": [-0.57, 0.09, 11.5, 11.7, 11.8], "optB88-vdW": [-0.61, 0.17, 10.7, 11.0, 11.2], "RPBE": [-0.79, 0.37, 8.5, 9.2, 9.7], "bonds_at_the_saddle": "Mo–F 2.42 Å", "log10_prefactor": 12.5}, {"step": "MoOF4* → MoOF4(g)", "rev-vdW-DF2": [3.61, 3.61, -20.1, -13.5, -8.9], "r²SCAN+rVV10": [4.19, 4.19, -26.3, -18.6, -13.3], "optB88-vdW": [3.7, 3.7, -21.1, -14.4, -9.7], "RPBE": [2.01, 2.01, -3.1, 0.5, 3.0], "log10_prefactor": 18.2}], "(CH3)3CNH2*": [{"step": "(CH3)3CNH2* → (CH3)3CNH* + H*", "values": "as above"}, {"step": "(CH3)3CNH2* → CH3C(CH2)(CH3)NH2* + H*", "rev-vdW-DF2": [-0.56, 0.64, 6.9, 7.8, 8.5], "r²SCAN+rVV10": [-0.65, 0.66, 6.7, 7.7, 8.3], "optB88-vdW": [-0.47, 0.72, 6.0, 7.1, 7.9], "RPBE": [-0.25, 0.87, 4.5, 5.8, 6.8], "bonds_at_the_saddle": "C–H 1.54 Å", "log10_prefactor": 13.4}, {"step": "(CH3)3CNH2* → (CH3)3CNH2(g)", "rev-vdW-DF2": [1.34, 1.34, 3.3, 5.6, 7.2], "r²SCAN+rVV10": [1.49, 1.49, 1.7, 4.3, 6.1], "optB88-vdW": [1.4, 1.4, 2.7, 5.1, 6.8], "RPBE": [0.36, 0.36, 13.0, 13.1, 13.1], "log10_prefactor": 17.4}]}, "the_precursor_alone": {"about": "One dose and purge of the precursor on the clean face at 400 °C, in rev-vdW-DF2's simulation.", "gases_given_off_less_taken_up_per_nm2": {"MoOF4(g)": -6.8, "MoF5(g)": 2.8, "MoO2F2(g)": 0.8, "MoOF3(g)": 0.39, "MoF4(g)": 0.15}, "left_on_each_nm2": {"F*": 9.5, "O*": 4.8}, "doubt": "For its gases to leave at 400 °C, the model's crowding has to weaken their binding: MoF5's by at least 1.3 eV, MoO2F2's by at least 1.5 eV and MoOF3's by at least 1.5 eV. On a real face they may stay, or react in another way.", "one_of_its_routes": "MoOF4(g) → 1/5 Mo(s) + 4/5 MoF5(g) + O*", "steps": [{"step": "MoOF4(g) → MoOF4*", "values": "as above"}, {"step": "MoOF4* → MoF4* + O*", "times": "4/5", "values": "as above"}, {"step": "MoOF4* → MoOF3* + F*, with no saddle by assumption", "times": "1/5", "values": "as above"}, {"step": "MoOF3* → MoF3* + O*", "times": "1/5", "rev-vdW-DF2": [-0.43, 0.38, 8.9, 9.6, 10.1], "r²SCAN+rVV10": [-0.48, 0.34, 9.3, 9.9, 10.3], "optB88-vdW": [-0.42, 0.37, 9.0, 9.6, 10.1], "RPBE": [-0.37, 0.45, 8.1, 8.9, 9.5], "bonds_at_the_saddle": "Mo–O 2.86 Å", "log10_prefactor": 12.9}, {"step": "MoF3* → MoF2* + F*", "times": "1/5", "rev-vdW-DF2": [-0.44, 0.35, 9.0, 9.7, 10.1], "r²SCAN+rVV10": [-0.51, 0.34, 9.2, 9.8, 10.2], "optB88-vdW": [-0.47, 0.33, 9.2, 9.8, 10.3], "RPBE": [-0.25, 0.53, 7.1, 8.1, 8.8], "bonds_at_the_saddle": "Mo–F 2.26 Å", "log10_prefactor": 12.8}, {"step": "MoF2* → MoF* + F*", "times": "1/5", "rev-vdW-DF2": [0.3, 0.93, 4.0, 5.7, 6.9], "r²SCAN+rVV10": [0.25, 0.94, 3.9, 5.6, 6.8], "optB88-vdW": [0.3, 0.93, 4.0, 5.7, 7.0], "RPBE": [0.15, 0.79, 5.5, 6.9, 8.0], "bonds_at_the_saddle": "Mo–F 2.29 Å", "log10_prefactor": 13.9}, {"step": "MoF* → Mo* + F*", "times": "1/5", "values": "as above"}, {"step": "MoF4* + F* → MoF5*, with no saddle by assumption", "times": "4/5", "note": "Many starts of MoF5* fell apart as they relaxed on the learned potential PET-MAD, so the simulation lets it split and rejoin with no saddle, beside any path that has one. DFT didn't test that.", "reaction_energy_eV": {"rev-vdW-DF2": 0.63, "r²SCAN+rVV10": 0.6, "optB88-vdW": 0.64, "RPBE": 0.44}}, {"step": "MoF5* → MoF5(g)", "times": "4/5", "rev-vdW-DF2": [4.0, 4.0, -23.3, -16.0, -11.0], "r²SCAN+rVV10": [4.52, 4.52, -28.8, -20.6, -14.8], "optB88-vdW": [4.08, 4.08, -24.1, -16.7, -11.6], "RPBE": [2.62, 2.62, -8.6, -3.9, -0.6], "log10_prefactor": 19.2}, {"step": "Mo* → Mo(s)", "times": "1/5", "values": "as above"}]}, "by_thermodynamics": {"about": "Each reactant's most favourable overall reaction by itself or with the film, whatever its rate, among the calculated solids and this network's gases, by rev-vdW-DF2's free energy at 300 °C.", "MoOF4": "none", "(CH3)3CNH2": {"reaction": "10 Mo(s) + (CH3)3CNH2(g) → 4 Mo2C(s) + Mo2N(s) + 11/2 H2(g)", "electronic energy, and free energy at 200, 300 and 400 °C with each gas at 1 bar, in eV": {"rev-vdW-DF2": [-1.01, -4.74, -5.25, -5.78], "r²SCAN+rVV10": [-0.18, -3.91, -4.42, -4.95], "optB88-vdW": [-0.9, -4.63, -5.13, -5.66], "RPBE": [0.59, -3.14, -3.65, -4.18]}, "agreement": "The functionals agree on the sign at 300 °C, where they differ by up to 1.60 eV, or 35% of its mean size."}}, "decomposition_in_the_gas": {"method": "Single points in Gaussian bases in our DFT code, on PBE0-D3(BJ) structures, for the single steps that a search with the learned potential OrbMol-v2 found likeliest. Saddles have transition-state theory's rates, and bonds that break without one a ceiling, from rejoining at every collision. The rates are for 10 Pa of the vapour in 100 Pa of N2, and are forward ones alone, so less is lost where the products rejoin. Surfaces, chains and routes of several steps aren't counted, and can be far faster. Against 5 measured rates of silanes' and aluminium alkyls' eliminations at high pressure, the rates were off by a mean factor of 18.1 in ωB97M-V, 19.8 in PBE0-D3(BJ) and 86.0 in r²SCAN-D4. As free-energy barriers, in ωB97M-V, 8 differences between them of over 0.2 eV (0.68 on average) were 29% off, and 100% had the right sign. So ωB97M-V missed our pass mark (tenfold, with differences under 50% off and 85% right in sign). No transition metal's rate was checked, nor the slowing at low pressure. These rates aren't in the simulation.", "MoOF4": {"fastest_at_400_°C": "MoOF4 → MoOF3 + F", "log10 of a ceiling on the calculated channels' forward rate per second at 200, 300 and 400 °C": {"ωB97M-V": [-27.2, -19.4, -14.2], "PBE0-D3(BJ)": [-27.4, -19.6, -14.3], "r²SCAN-D4": [-32.3, -23.6, -17.5], "ωB97M(2)": [-28.7, -20.7, -15.2], "CCSD(T)": [-27.8, -19.9, -14.6]}}, "(CH3)3CNH2": {"fastest_at_400_°C": "(CH3)3CNH2 → CH3C(CH3)NH2 + CH3", "log10 of a ceiling on the calculated channels' forward rate per second at 200, 300 and 400 °C": {"ωB97M-V": [-17.9, -11.6, -7.0], "PBE0-D3(BJ)": [-16.1, -9.9, -5.6], "r²SCAN-D4": [-13.8, -7.9, -3.9], "ωB97M(2)": [-18.6, -12.3, -7.6], "CCSD(T)": [-18.3, -11.8, -7.1]}}}}, "simulated_growth": {"about": "Simulated every 25 °C. Growth is the metal's atoms a nm² in the last cycle, and counts from 0.15. It's unlimited, as in chemical vapour deposition, if it's over 30 or if a dose of the precursor by itself still deposits over a quarter as much after 200 to 1,900 s of it, on the shared steps, which lack any traps or routes that this cycle's add. That deposit may then still be changing, by tenfold or more. What one reactant deposits otherwise is named at about that share, and etching is a net loss of the metal. Such rates assume an endless supply of gas. Self-limited growth needn't be saturated, since the cycle may clear the residues that stop a reactant by itself. A window is where growth is self-limited, the metal's share of the deposit is within 9 at.% of the film's, the precursor doesn't go on depositing with its residues, and no foreign solid is named. One is named only if it's favoured at the end of every dose (in unlimited growth, of the precursor's), among the elements and the incomplete set of compounds, nearly all binary, that were calculated. The face also has to hold over one atom a nm² of each of its foreign elements, even if only in whole ligands, so a solid may be favoured within a window too. Of several, the one that gains most for each of its atoms is named, though another may be more stable. Where the cycles swing, and no solid passes that test in all of them, one that passes it in over half of them is named. All four functionals put every checked deposition from a halide, a carbonyl or RuO4 too far uphill, by about half of its enthalpy's mean size, so a lack of growth, or etching, may be false even where they agree.", "doubt": "Up to 400 °C the film is etched as MoF4 in only some functionals (400 °C in RPBE), so that may be their error. Near or below the simulated amounts of O*, DFT's layers rebuild the face or react, so their saturation is unsure, and a real face may go on reacting.", "rev-vdW-DF2": {"outcomes": {"50 °C": "no growth of Mo", "75 to 650 °C": "no growth of Mo, with solid MoO2 favoured"}, "°C": [100, 150, 200, 250, 300, 350, 400], "Mo in a cycle": [0, 0, 0, 0, 0, 0, 0], "Mo from the precursor alone": [0, 0, 0, 0, 0, 0, 0], "at_400_°C_where_the_cycles_give_no_growth": {"left_on_each_nm2": {"F*": 9.5, "O*": 4.8}}}, "r²SCAN+rVV10": {"outcomes": {"50 °C": "no growth of Mo", "75 to 400 °C": "no growth of Mo, with solid MoF3 favoured", "425 to 650 °C": "no growth of Mo, with solid MoO2 favoured"}, "°C": [100, 150, 200, 250, 300, 350, 400], "Mo in a cycle": [0, 0, 0, 0, 0, 0, 0], "Mo from the precursor alone": [0, 0, 0, 0, 0, 0, 0], "at_400_°C_where_the_cycles_give_no_growth": {"left_on_each_nm2": {"F*": 11, "O*": 4.2}}}, "optB88-vdW": {"outcomes": {"50 to 625 °C": "no growth of Mo, with solid MoO2 favoured", "650 °C": "no growth of Mo, with solid C favoured"}, "°C": [100, 150, 200, 250, 300, 350, 400], "Mo in a cycle": [0, 0, 0, 0, 0, 0, 0], "Mo from the precursor alone": [0, 0, 0, 0, 0, 0, 0], "at_400_°C_where_the_cycles_give_no_growth": {"left_on_each_nm2": {"F*": 11, "O*": 3.6}}}, "RPBE": {"outcomes": {"50 to 250 °C": "no growth of Mo", "275 to 350 °C": "no growth of Mo, with solid MoF3 favoured", "375 °C": "no growth of Mo", "400 to 650 °C": "etching"}, "°C": [100, 150, 200, 250, 300, 350, 400], "Mo in a cycle": [0, 0, 0, 0, 0, 0, -0.82], "Mo from the precursor alone": [0, 0, 0, 0, 0, 0, 0], "still_changing_in_the_last_cycle": "500 °C", "at_375_°C_where_the_cycles_give_no_growth": {"left_on_each_nm2": {"F*": 11, "O*": 2.8}}}, "rev-vdW-DF2, if every adsorbate crowds every other": {"50 °C": "no growth of Mo", "75 to 650 °C": "no growth of Mo, with solid MoO2 favoured"}, "rev-vdW-DF2, if a metal atom can join or leave the film with one halogen, as at a kink": {"50 °C": "no growth of Mo", "75 to 475 °C": "no growth of Mo, with solid MoO2 favoured", "500 to 550 °C": "no growth of Mo", "575 to 650 °C": "no growth of Mo, with solid MoC favoured"}}, "one_simulated_cycle": {"about": "Cycle 100 of rev-vdW-DF2's simulation at 400 °C, on each nm². Only the largest amounts are given.", "doses": [{"dose": "MoOF4", "gases_given_off_less_taken_up": {}, "left_after_its_purge": {"F*": 9.5, "O*": 4.8}}, {"dose": "(CH3)3CNH2", "gases_given_off_less_taken_up": {}, "left_after_its_purge": {"F*": 9.5, "O*": 4.8}}]}, "simulated_window_up_to_400_°C": {"rev-vdW-DF2": "none", "r²SCAN+rVV10": "none", "optB88-vdW": "none", "RPBE": "none", "agreement": "No functional has one.", "rev-vdW-DF2, if every adsorbate crowds every other": "none", "rev-vdW-DF2, if a metal atom can join or leave the film with one halogen, as at a kink": "none"}}